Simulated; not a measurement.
{"formula": "La4Bi2N", "space_group": "I4/mmm", "property": "electric field gradients and quadrupole couplings", "method": {"name": "r²SCAN+rVV10", "program": "dft", "known_error": "In our tests on 74 crystals, none a known magnet or with a U, 83 quadrupole couplings lay typically 10% from the measured ones, but small ones can be far off, and in four salts with nearly degenerate d orbitals Fe's Mössbauer splittings were mostly 1.6 to 3 times too large."}, "notes": ["The gradients are for atoms at rest. Vzz is the tensor's principal value of largest size. A coupling is the size of eQVzz/h, for the isotope's tabulated quadrupole moment Q (Stone, IAEA, INDC(NDS)-0833, 2021, and for Bi arXiv:2503.19488). A site's number counts its element's sites in the structure's order. The gradients are calculated with harder PAW data than usual, which can change the gradients at elements other than Bi by about a tenth.", "Spin–orbit coupling is left out, which can move the gradients at and beside Bi. In our tests it moved some heavy elements' by next to nothing, and Bi's in Bi₂Se₃ by over half.", "The gradients are those of the magnetic state, whose order, uneven filling of the orbitals or slight distortion can give a site a gradient or an asymmetry that the structure's symmetry forbids. Where it makes a site's atoms differ, the largest is given. An NQR line leaves out the hyperfine field of that order, which would split it."], "caution": "Some of these results are doubtful; see the notes after them.", "values": {"sites": {"La1": {"Vzz_1e21_V_per_m2": -33.9, "asymmetry": 0.29, "isotope": "139La", "quadrupole_coupling_size_MHz": 169, "highest_NQR_line_MHz": 35.9}, "La2": {"Vzz_1e21_V_per_m2": -8.7, "asymmetry": 0.0, "isotope": "139La", "quadrupole_coupling_size_MHz": 43.3, "highest_NQR_line_MHz": 9.29}, "Bi": {"Vzz_1e21_V_per_m2": -10.5, "asymmetry": 0.0, "Vzz_axis": "along c (towards a neighbouring La)", "isotope": "209Bi", "quadrupole_coupling_size_MHz": 108, "highest_NQR_line_MHz": 17.9}, "N": {"Vzz_1e21_V_per_m2": 4.51, "asymmetry": 0.0, "isotope": "14N", "quadrupole_coupling_size_MHz": 2.23, "highest_NQR_line_MHz": 1.67}}}, "structure": {"cell": {"a": 4.947, "c": 17.246}, "sites": [["La", "4c", 0, 0.5, 0], ["La", "4e", 0, 0, 0.1637], ["Bi", "4e", 0, 0, 0.3572], ["N", "2a", 0, 0, 0]], "relaxed_in": "r²SCAN+rVV10", "starting_structure": "a calculated one from the Alexandria database"}, "ground_state": {"method": "r²SCAN+rVV10", "program": "dft", "energy_above_hull_meV_per_atom": 71, "magnetic_order": "ferromagnetic", "kind_of_order_is_decided_in_this_method": false}, "notes_on_the_results": {"notes": ["By Löwdin's projections, Bi's p orbital along the axis of Vzz holds 1.28 electrons, and the two across it 1.26 each on average. These counts move charge from anions to cations, so they compare only between sites with like neighbours, and to about 0.03 electron. In our tests an imbalance of under 0.2 electron followed the gradient poorly.", "At La1, La2 and N, a coarser mesh of k-points may change the gradient by up to a quarter, or by 0.04 × 10²¹ V/m² where it is small.", "The remaining notes are on the crystal's structure and ground state.", "DFT often gives a metal weak moments that the real one lacks, so this one's may not be real."]}, "run_times": {"this_property": ["r²SCAN+rVV10 single point with electric field gradients, 2 runs (7 atoms, spin-polarised, 800 eV cutoff): 68 s (972 k-points) and 1.8 min (1,944 k-points) on 16 vCPUs (AMD EPYC).", "r²SCAN+rVV10 single point (7 atoms, 392 k-points, spin-polarised): 21 s on 16 vCPUs (AMD EPYC).", "Together these used 52 vCPU-minutes."]}}